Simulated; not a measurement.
{"defect": "interstitial O", "place": "1.7 Å into the Si from interface 1, Si(110) under SiO₂", "stack": "SiO₂ on Si(110)", "series": ["interstitial O in a stack of SiO₂ on Si(110), by its depth at interface 1, Si(110) under SiO₂"], "model": "The clean cell has 231 atoms and is 10.9 × 11.5 Å in the plane. It repeats 19 Å of Si and 12 Å of amorphous SiO₂, with no vacuum. In the plane the Si has r²SCAN's lattice constant (a = 5.444 Å). The film is one small, fully bonded network of about 2.3 g/cm³, which stands in for the glass. The channel's atoms with one, two and three bonds to O number 10, 1 and 0 at interface 1, and 10, 0 and 0 at interface 2. The cell is one of 48 networks that were annealed by switching bonds under a model of springs, with six H atoms on chosen sorts of site. The learned potential PET-MAD relaxed the lowest, and r²SCAN chose among eight for a low energy, a clean gap, a small field in the channel and a usual density. The cell was aged until 47 anneals and pushes with PET-MAD proposed nothing that r²SCAN put 0.01 eV lower. r²SCAN then relaxed its atoms and its period. A real interface has many local structures, and this is only one.", "method": "Plane-wave PAW DFT in our DFT code, with waves that fade out about a cutoff of 510 eV and end at 561, the one k-point (¼, ¼, ¼) and 0.01 eV of Gaussian smearing. The meta-GGA r²SCAN and the screened hybrid HSE06 each relaxed all the atoms, at a fixed lattice. The learned potential PET-MAD, which knows no charge, relaxed 121 starts near this site and proposed 14 forms. Rough neutral single points, and then the relaxed states' orbitals, suggested which charges could be stable with the Fermi level between about -1.6 and 2.7 eV on HSE06's scale below. No charge past ±4 was tried, nor past ±2 in a cell that differs from the clean one only by an O atom or an added H. r²SCAN relaxed the likeliest forms, and some that were built by rule, with the charge +1, 0, −1 or −2. In each charge that it held, it also relaxed any new form among the lowest two that another learned potential found from those forms and 32 or more distortions. That search had two rounds, whose starts and forms are counted together, repeats included. The second had more and other distortions, and handed up to twice as many forms to r²SCAN. HSE06 relaxed the lowest of them and further starts, with the charge +1, 0, −1 or −2. Each charge's lowest state was then solved again, in every functional, with a free spin and a search for lower electronic states. A charge counts only if it stays at the defect. Its periodic images are removed by this study's own solution of Komsa and Pasquarello's model, with a Gaussian charge and a fitted dipole between layers of calculated permittivity, lined up at the far atoms. As a check, HSE06 relaxed each state again in a cell of twice the area, without that search. A layer's band edges are calculated apart, in the same functional on a k-mesh, and lined up by the potential at its inner atoms. They are the bulk material's, and lack a thin layer's confinement, though a monolayer's are those of the lone sheet. A crystal's have r²SCAN's shift from spin–orbit coupling, which nothing else has, and a glass's lie in the tails of its bands. No energy has vibrations or temperature.", "known_errors": "Against 10 measured levels of dangling bonds at Si and SiC under SiO₂, HSE06 was 0.58 eV off on average (28% of the gap). That failed our check, as it did no better between like cases than predicting no change. On Si its +1/0 levels were on average 0.31 eV too low (28%), and its 0/−1 levels 0.13 eV too high (12%). On SiC those of a C adatom over a second-layer C, which may not be the measured centre, were 2.01 eV too high (62%). Against 46 measured levels of main-group defects in bulk crystals, placed in the middle of such stacks' channels, HSE06 gave a value for 43, and was 0.13 eV off on average (7% of the gap). That missed our marks, but beat predicting no change between like cases. Against 24 measured levels of transition metals placed likewise, HSE06 was 0.18 eV off on average (13% of the gap). That passed our check. Against 9 measured levels in insulators, which are less surely assigned, HSE06 gave a value for 7, and was 0.54 eV off on average (8% of the insulator's calculated gap), mostly too low. That missed our marks, but beat predicting no change between like cases. Against 36 measured valence offsets at insulators, HSE06 was 0.73 eV off on average (36% of their size), mostly too low. That missed our marks, but beat predicting no change between like cases. HSE06's isotropic hyperfine couplings were a median of 22% from 9 measured ones. That missed our marks, but beat predicting no change between like cases. This stack's HSE06 barrier for holes from Si into amorphous SiO₂, as a mean over its interfaces, is 0.91 eV (20%) under the median of 4 laboratories' measurements. This stack's HSE06 barrier for electrons from the valence edge of Si into amorphous SiO₂, as a mean over its interfaces, is 0.33 eV (8%) under the median of 2 laboratories' measurements. A 4×4 k-mesh moved r²SCAN's formation energies of seven defects by up to 0.03 eV (about 1%) in a stack on Si that is 12 Å wide, and a Si vacancy's by 0.18 eV (about 5%) in one of 11 Å. The search for forms had one round unless the method says two, and it can miss a lower one, above all in a glass. After one round, a harder search put some charge over 0.1 eV lower in r²SCAN in 18 of 70 random defects, by 0.55 eV on average (19% of those formation energies) and up to 1.3. After two, a third round did so in 8 of 50 others, by 0.47 eV on average (23% of those formation energies) and up to 1.0. A state with fewer than two unpaired electrons had our DFT code's light search for lower electronic states, and its standard one lowered none of 180 such states. In 139 defects, VASP's r²SCAN levels on the same structures differed by 0.02 eV on average (0.8% of the first layer's HSE06 gap).", "notes": ["In HSE06's charge −1 and −2 the defect's rebonding has left Si107 short of a bond, about 5 Å away and 2.9 Å into the Si from interface 1, Si(110) under SiO₂. In charge −1 an unpaired electron is centred there. A carrier on such an atom counts as staying at the defect, but the place given and the model of the images don't follow it there. ", "In HSE06's charge 0 the added atom has displaced one of the stack's own, which leaves O197 as the interstitial. ", "The defect may have further levels in its own layer's wider gap, since a charge whose orbital lies in the bands of Si can't be kept on it here.", "In charge −1 it lies 1.2 Å into the amorphous SiO₂ from interface 1, Si(110) under SiO₂.", "In charge −2 it lies 1.1 Å into the amorphous SiO₂ from interface 1, Si(110) under SiO₂.", "At a level outside the gap of Si, one of the two charges would in time give its carrier to those bands. It stays at the defect here, since this thin cell's gap is wider or its own atoms hold it."], "conventions": "Edges, levels and orbitals count from each functional's own valence edge of Si, where that layer comes nearest to the defect. A formation energy has the Fermi level there, and exchanges atoms with O₂ molecules. Atoms keep their numbers in the clean stack. The near atoms' places count from the defect's centre, with z across the layers. Each is at its periodic image nearest that, so a bond may cross the cell's edge. An IAO charge is an atom's charge in our DFT code's intrinsic atomic orbitals. A distortion includes any shift of whole layers against each other, which so small a cell can exaggerate.", "band_edges_eV": {"HSE06": {"Si": {"valence": 0.0, "conduction": 1.13}, "amorphous SiO₂": {"valence": -3.53, "conduction": 3.94}}, "HISS": {"Si": {"valence": 0.0, "conduction": 1.41}, "amorphous SiO₂": {"valence": -4.01, "conduction": 4.53}}, "TASK": {"Si": {"valence": 0.0, "conduction": 1.0}, "amorphous SiO₂": {"valence": -3.29, "conduction": 5.2}}, "r²SCAN": {"Si": {"valence": 0.0, "conduction": 0.76}, "amorphous SiO₂": {"valence": -2.95, "conduction": 3.41}}, "G₀W₀ from HSE06, in the bulk crystal, on HSE06's scale, with no like correction to the defect's levels": {"known_error": "G₀W₀'s edges aren't shown to be better than the hybrids'. It has no vertex terms or vibrations, its gap of Si is 1.41 eV, or 26% over the 1.12 measured at room temperature, and a start from r²SCAN made seven crystals' gaps 6 to 15% narrower.", "Si": {"valence": -0.55, "conduction": 0.86}}}, "lowest held charges as the Fermi level rises through the gap of Si": {"HSE06": ["0"], "HISS": ["0"], "TASK": ["0"], "r²SCAN": ["0"]}, "charge_transition_levels": [{"charges": "0/−1", "eV": {"HSE06": 3.92, "HISS": 4.4, "TASK": 3.92, "r²SCAN": 3.52}, "against Si": {"over the conduction edge": ["HSE06", "HISS", "TASK", "r²SCAN"]}, "in_HSE06": {"both_charges_can_be_the_lowest": false, "mass_weighted_distortion_angstrom_root_u": 13.6, "note": "The two charges differ in their bonds, so the distortion and any relaxation energy include that rebonding, which may have a barrier.", "from the edges of Si, eV": {"over_valence": 3.92, "under_conduction": -2.79}, "from the edges of amorphous SiO₂, eV": {"over_valence": 7.45, "under_conduction": 0.02}, "at the fixed atoms of charge −1": {"vertical_level_eV": 0.17, "relaxation_energy_eV": 3.75}, "eV in a cell of twice the area": 3.94}}, {"charges": "0/−2", "eV": {"HSE06": 2.43, "HISS": 2.85, "TASK": 2.37, "r²SCAN": 2.12}, "against Si": {"over the conduction edge": ["HSE06", "HISS", "TASK", "r²SCAN"]}, "in_HSE06": {"both_charges_can_be_the_lowest": true, "mass_weighted_distortion_angstrom_root_u": 13.7, "note": "The two charges differ in their bonds, so the distortion and any relaxation energy include that rebonding, which may have a barrier.", "from the edges of Si, eV": {"over_valence": 2.43, "under_conduction": -1.31}, "from the edges of amorphous SiO₂, eV": {"over_valence": 5.97, "under_conduction": 1.5}, "eV in a cell of twice the area": 2.46}}, {"charges": "−1/−2", "eV": {"HSE06": 0.95, "HISS": 1.3, "TASK": 0.81, "r²SCAN": 0.72}, "against Si": {"in the gap": ["HSE06", "HISS", "TASK", "r²SCAN"]}, "in_HSE06": {"both_charges_can_be_the_lowest": false, "mass_weighted_distortion_angstrom_root_u": 2.8, "from the edges of Si, eV": {"over_valence": 0.95, "under_conduction": 0.18}, "from the edges of amorphous SiO₂, eV": {"over_valence": 4.48, "under_conduction": 2.99}, "eV in a cell of twice the area": 0.99}}], "U = E(q+1) + E(q−1) − 2E(q), in eV, by q": {"−1": {"HSE06": -2.97, "HISS": -3.1, "TASK": -3.11, "r²SCAN": -2.8}}, "charge_states": [{"charge": "0", "formation_energy_eV": {"HSE06": -3.22, "HISS": -3.5, "r²SCAN": -3.4}, "in_HSE06": {"net_spin_moment_mu_B": 0, "atoms": [{"atom": "O232", "bonds_angstrom": {"Si154": 1.623, "Si109": 1.626}, "bond_angles_degrees": [145.8], "iao_charge": -0.91}, {"atom": "Si100", "bonds_angstrom": {"O197": 1.627, "Si99": 2.335, "Si104": 2.345, "Si91": 2.349}, "bond_angles_degrees": [97.4, 107.4, 109.0, 112.6, 113.9, 115.0], "iao_charge": 0.57, "iao_charge_in_the_clean_stack": -0.06}, {"atom": "Si109", "bonds_angstrom": {"O197": 1.613, "O232": 1.626, "Si118": 2.328, "Si112": 2.361}, "bond_angles_degrees": [91.5, 105.7, 107.1, 112.1, 117.0, 122.2], "iao_charge": 1.0, "iao_charge_in_the_clean_stack": 0.52}, {"atom": "Si154", "bonds_angstrom": {"O222": 1.605, "O228": 1.613, "O232": 1.623, "O227": 1.63}, "bond_angles_degrees": [103.8, 106.4, 107.3, 111.0, 112.0, 116.3], "iao_charge": 1.83, "iao_charge_in_the_clean_stack": 1.83}, {"atom": "O197", "bonds_angstrom": {"Si109": 1.613, "Si100": 1.627}, "bond_angles_degrees": [157.0], "iao_charge": -0.92, "iao_charge_in_the_clean_stack": -0.91}], "new_bonds_angstrom": {"Si100–O197": 1.63, "Si109–O232": 1.63, "Si154–O232": 1.62}, "broken_bonds_angstrom": {"Si100–Si109": 3.18, "Si154–O197": 3.67}, "largest_move_of_a_host_atom_angstrom": {"within 5 Å": 2.19, "beyond": 0.26}, "included_correction_for_periodic_images_eV": 0.0, "near_atoms_angstrom": {"O232": [0.0, 0.0, 0.0], "Si154": [1.16, -0.91, 0.68], "Si109": [-0.85, 0.3, -1.35], "O222": [1.49, -0.14, 2.05], "O197": [0.21, 0.6, -2.53], "O227": [2.4, -1.14, -0.34], "O228": [0.62, -2.38, 1.08], "Si118": [-2.09, -1.63, -1.76], "O193": [-3.07, -1.6, -0.42], "Si112": [-1.94, 2.37, -1.72], "H121": [2.62, 2.24, -0.7], "O177": [-3.37, 0.3, 1.5], "Si122": [-0.23, -3.65, 0.54], "Si156": [1.57, 0.98, 3.21], "O191": [0.18, 1.71, 3.64], "Si113": [-0.71, -3.56, -1.75], "Si115": [3.38, -1.51, -1.64], "Si100": [1.01, 0.34, -3.92], "Si104": [2.2, -1.67, -3.69], "Si99": [2.36, 2.25, -3.84], "Si91": [-0.53, 0.29, -5.69]}}, "change of HSE06's formation energy in a cell of twice the area, eV": -0.01, "higher_forms_without_the_electronic_search": {"r²SCAN": [{"eV_higher": 0.81, "net_spin_moment_mu_B": 0, "new_bonds_angstrom": {"Si107–Si113": 2.52, "Si118–O232": 1.66, "Si122–O232": 1.64}, "broken_bonds_angstrom": {"Si107–Si118": 3.36, "Si113–Si122": 3.99}}, {"eV_higher": 3.29, "net_spin_moment_mu_B": 0, "new_bonds_angstrom": {"Si109–O232": 1.52}, "broken_bonds_angstrom": {"Si100–Si109": 3.79, "Si109–Si118": 3.44}}, {"eV_higher": 3.38, "net_spin_moment_mu_B": 0, "new_bonds_angstrom": {"Si118–O232": 1.63, "Si154–O232": 1.73}, "broken_bonds_angstrom": {"Si107–Si118": 3.48}}]}}, {"charge": "−1", "formation_energy_eV": {"HSE06": 0.7, "HISS": 0.9, "r²SCAN": 0.12}, "in_HSE06": {"net_spin_moment_mu_B": 1, "atoms": [{"atom": "O232", "bonds_angstrom": {"Si118": 1.641, "Si154": 1.72}, "bond_angles_degrees": [126.6], "iao_charge": -0.92}, {"atom": "Si107", "bonds_angstrom": {"Si102": 2.339, "Si94": 2.34, "Si108": 2.351}, "bond_angles_degrees": [109.9, 111.8, 114.9], "iao_charge": -0.01, "iao_charge_in_the_clean_stack": -0.06}, {"atom": "Si118", "bonds_angstrom": {"O193": 1.64, "O232": 1.641, "Si109": 2.329, "Si113": 2.375}, "bond_angles_degrees": [86.9, 93.9, 105.0, 117.6, 119.6, 120.3], "iao_charge": 0.94, "iao_charge_in_the_clean_stack": 0.54}], "new_bonds_angstrom": {"Si118–O232": 1.64, "Si154–O232": 1.72}, "broken_bonds_angstrom": {"Si107–Si118": 3.23}, "largest_move_of_a_host_atom_angstrom": {"within 5 Å": 0.91, "beyond": 0.22}, "hirshfeld_spins": {"Si107": 0.47}, "hyperfine_couplings_MHz": [{"atom": "Si107", "isotope": "Si-29", "isotropic": -273.1, "principal_values": [-398.2, -211.1, -210.0]}, {"atom": "Si84", "isotope": "Si-29", "isotropic": -32.1, "principal_values": [-41.6, -27.8, -26.8]}, {"atom": "Si118", "isotope": "Si-29", "isotropic": -16.4, "principal_values": [-20.2, -15.3, -13.6]}, {"atom": "Si94", "isotope": "Si-29", "isotropic": -6.1, "principal_values": [-11.0, -4.7, -2.7]}], "localised_orbitals": [{"eV": 0.2, "spin": "up", "filling": 1.0, "share_on_the_near_atoms": 0.58, "largest_shares": {"Si107": 0.27, "Si113": 0.06, "Si118": 0.04}}, {"eV": 1.42, "spin": "down", "filling": 0.0, "share_on_the_near_atoms": 0.6, "largest_shares": {"Si107": 0.33}}], "included_correction_for_periodic_images_eV": 0.09, "near_atoms_angstrom": {"O197": [0.68, 0.48, -0.46], "Si154": [0.95, -0.95, 0.54], "O232": [-0.71, -1.33, 0.34], "Si109": [-0.38, 0.52, -1.7], "O222": [1.14, -0.15, 1.98], "Si118": [-1.53, -1.4, -1.08], "O227": [2.36, -1.29, -0.38], "O228": [1.09, -2.57, 1.2], "O193": [-3.11, -1.25, -0.67], "Si112": [-1.76, 2.43, -1.91], "Si156": [1.46, 0.91, 3.12], "H121": [2.68, 2.32, -0.63], "O177": [-3.36, 0.37, 1.5], "Si122": [0.0, -3.64, 0.68], "Si113": [-0.67, -3.55, -1.65], "Si115": [3.35, -1.54, -1.63], "O191": [0.18, 1.73, 3.68], "Si107": [-3.32, -1.62, -3.76], "Si102": [-4.61, 0.32, -3.65], "Si94": [-1.9, -1.62, -5.63], "Si108": [-4.7, -3.52, -3.58]}}, "change of HSE06's formation energy in a cell of twice the area, eV": 0.01}, {"charge": "−2", "formation_energy_eV": {"HSE06": 1.65, "HISS": 2.2, "r²SCAN": 0.84}, "in_HSE06": {"net_spin_moment_mu_B": 0, "atoms": [{"atom": "O232", "bonds_angstrom": {"Si154": 1.701, "Si118": 1.708}, "bond_angles_degrees": [131.8], "iao_charge": -0.94}, {"atom": "Si107", "bonds_angstrom": {"Si94": 2.358, "Si102": 2.36, "Si108": 2.392}, "bond_angles_degrees": [101.6, 104.9, 106.3], "iao_charge": -0.18, "iao_charge_in_the_clean_stack": -0.06}, {"atom": "Si118", "bonds_angstrom": {"O193": 1.657, "O232": 1.708, "Si109": 2.329, "Si113": 2.36}, "bond_angles_degrees": [83.2, 85.9, 97.3, 118.5, 120.4, 120.9], "iao_charge": 0.86, "iao_charge_in_the_clean_stack": 0.54}], "new_bonds_angstrom": {"Si118–O232": 1.71, "Si154–O232": 1.7}, "broken_bonds_angstrom": {"Si107–Si118": 2.72}, "largest_move_of_a_host_atom_angstrom": {"within 5 Å": 0.83, "beyond": 0.23}, "included_correction_for_periodic_images_eV": 0.21, "near_atoms_angstrom": {"O197": [0.65, 0.49, -0.46], "Si154": [0.93, -0.97, 0.51], "O232": [-0.67, -1.46, 0.19], "Si109": [-0.4, 0.48, -1.7], "O222": [1.08, -0.15, 1.96], "Si118": [-1.58, -1.47, -1.26], "O227": [2.35, -1.28, -0.4], "O228": [1.11, -2.55, 1.24], "O193": [-3.08, -1.35, -0.56], "Si156": [1.43, 0.9, 3.1], "Si112": [-1.75, 2.4, -1.93], "H121": [2.7, 2.31, -0.65], "Si122": [0.02, -3.61, 0.68], "O177": [-3.37, 0.35, 1.52], "Si113": [-0.61, -3.59, -1.65], "Si115": [3.36, -1.53, -1.64], "O191": [0.17, 1.73, 3.69], "Si107": [-3.1, -1.58, -3.51], "Si102": [-4.57, 0.26, -3.67], "Si94": [-1.94, -1.61, -5.57], "Si108": [-4.63, -3.42, -3.58]}}, "change of HSE06's formation energy in a cell of twice the area, eV": 0.05, "higher_forms_without_the_electronic_search": {"r²SCAN": [{"eV_higher": 0.3, "net_spin_moment_mu_B": 0, "new_bonds_angstrom": {"Si109–O232": 1.72, "Si154–O232": 1.72}}, {"eV_higher": 0.5, "net_spin_moment_mu_B": 0, "new_bonds_angstrom": {"Si109–O232": 1.56}, "broken_bonds_angstrom": {"Si100–Si109": 3.18}}]}}], "to_add_to_HSE06's_formation_energies_eV": {"with O from amorphous SiO₂ that is in equilibrium with the element Si": 4.29}, "charges_tried_and_not_held": {"HSE06": {"+1": "a hole lay in the stack's own filled states, wholly or in part"}, "r²SCAN": {"+1": "a hole lay in the stack's own filled states, wholly or in part"}}, "agreement_of_the_functionals": {"formation_energies_of_one_sign": "3 of 3"}, "run_times": ["r²SCAN relaxation in our DFT code, 18 runs (231 to 232 atoms): 48 to 307 s each on 16 vCPUs (AMD EPYC, AMD EPYC 9755, Intel Xeon, Intel Xeon 6975P-C).", "search of the defect's forms with the learned potential PET-MAD, 2 runs (232 atoms): 642 to 789 s each on 16 vCPUs (AMD EPYC, Intel Xeon).", "r²SCAN single point with a search for lower states in our DFT code, 4 runs (231 to 232 atoms): 91 to 198 s each on 16 vCPUs (AMD EPYC, AMD EPYC 9755, Intel Xeon).", "r²SCAN rough single points on the proposed forms in our DFT code, 4 runs (232 atoms): 49 to 142 s each on 16 vCPUs (AMD EPYC, Intel Xeon, Intel Xeon 6975P-C).", "relaxations with a learned potential, and not DFT, 4 runs (232 atoms): 7 to 18 s each on one shared H100.", "r²SCAN single point with a search for lower states in our DFT code (232 atoms): 10 s on one H100.", "HSE06 relaxation in our DFT code, 5 runs (231 to 232 atoms): 241 to 2,074 s each on 16 vCPUs (AMD EPYC, Intel Xeon).", "HSE06 single point with a search for lower states in our DFT code (231 atoms): 36 s on one H100.", "HSE06 single point with a search for lower states in our DFT code, 5 runs (232 atoms): 518 to 1,031 s each on 32 vCPUs (AMD EPYC, Intel Xeon).", "HISS single point with a search for lower states in our DFT code, 3 runs (232 atoms): 814 to 1,232 s each on 32 vCPUs (Intel Xeon).", "HISS single point with a search for lower states in our DFT code (231 atoms): 59 s on one H100.", "TASK single point with a search for lower states in our DFT code, 4 runs (231 to 232 atoms): 85 to 208 s each on 16 vCPUs (AMD EPYC, Intel Xeon).", "HSE06 relaxation in our DFT code (462 atoms): 34 s on one H200.", "HSE06 relaxation in our DFT code, 2 runs (463 atoms): 847 to 1,859 s each on 32 vCPUs (Intel Xeon).", "HSE06 relaxation in our DFT code (463 atoms): 59 s on one H100."]}